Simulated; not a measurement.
{"formula": "Ca2(SO4)2·H2O", "space_group": "C2", "property": "band gap under pressure", "method": {"name": "r²SCAN, from cells of slightly less and more volume with the shape and atoms relaxed, at 0 K", "program": "dft", "known_error": "In our tests of r²SCAN on nine mostly stiff crystals without moments, the gap's dE/d ln V was on average 1.0 eV from the measured one and its dE/dP 7 meV per GPa, though a soft crystal's error per GPa can be many times that."}, "notes": ["The remaining notes are on the crystal's structure and ground state.", "The gap in r²SCAN is typically 20 to 30% too narrow, by our tests."], "caution": "Some of these results are doubtful; see the notes after them.", "values": {"gap_slope_with_pressure_meV_per_GPa": 83.3, "gap_slope_with_log_volume_eV": -4.98, "least_direct_gap_slope_with_log_volume_eV": -5.32, "hydrostatic_bulk_modulus_GPa": 59.9}, "measured": ["Measured on CaSO4(H2O)0.5 (alloy, bassanite, C2): bulk modulus 67 GPa (powder, 298 K, second-order Birch-Murnaghan fit, 0-3 GPa, high-pressure synchrotron diffraction)."], "structure": {"cell": {"a": 17.414, "b": 6.92, "c": 12.015, "beta": 133.45}, "sites": [["Ca", "2a", 0, 0, 0], ["Ca", "2b", 0, 0.5064, 0.5], ["Ca", "4c", 0.1623, 0.1624, 0.4455], ["Ca", "4c", 0.1644, 0.7091, 0.9285], ["H", "4c", 0.0285, 0.4258, 0.085], ["H", "4c", 0.1753, 0.0158, 0.7008], ["H", "4c", 0.2363, 0.8765, 0.6838], ["S", "4c", 0.0795, 0.6703, 0.3047], ["S", "4c", 0.0862, 0.1908, 0.8098], ["S", "4c", 0.2472, 0.5054, 0.7465], ["O", "2a", 0, 0.3419, 0], ["O", "4c", 0.0128, 0.1099, 0.8198], ["O", "4c", 0.0089, 0.7161, 0.139], ["O", "4c", 0.0113, 0.6754, 0.3375], ["O", "4c", 0.0219, 0.2452, 0.6484], ["O", "4c", 0.128, 0.4794, 0.3361], ["O", "4c", 0.1475, 0.3554, 0.9151], ["O", "4c", 0.1924, -0.009, 0.6408], ["O", "4c", 0.1658, 0.0406, 0.8569], ["O", "4c", 0.1653, 0.8145, 0.4003], ["O", "4c", 0.1704, 0.3894, 0.6066], ["O", "4c", 0.1876, 0.1273, 0.2629], ["O", "4c", 0.179, 0.8811, 0.116], ["O", "4c", 0.1835, 0.6282, 0.7586]], "relaxed_in": "r²SCAN", "starting_structure": "a measured one from the Crystallography Open Database"}, "ground_state": {"method": "r²SCAN", "program": "dft", "energy_above_hull_meV_per_atom": 9, "band_gap_eV": 6.67, "magnetic_order": "none"}, "notes_on_the_results": {"notes": ["With 2% less and more volume (steps of 0.02 in ln V), and the shape and atoms relaxed, the pressure changes by +1.27 and −1.13 GPa, which is a bulk modulus of 59.9 GPa. Each 1% of volume changes a by 0.31%, b by 0.39% and c by 0.36%, and the angles too.", "The r²SCAN gap changes by +97 meV when squeezed and by −102 meV when stretched, so dE/d ln V is −4.98 eV and dE/dP is 83.3 meV per GPa.", "The least direct gap changes by +106 meV when squeezed and by −107 meV when stretched, so its dE/d ln V is −5.32 eV and its dE/dP is 88.9 meV per GPa.", "Its elastic constants didn't settle whether the structure is mechanically stable, and these results are for it with its symmetry kept.", "The remaining notes are on the crystal's structure and ground state.", "The crystal's relaxation moved far from the starting structure."]}, "run_times": {"this_property": ["r²SCAN relaxation in a fixed cell, 7 runs (45 atoms, 81 k-points): from 70 s (4 steps) to 1.8 min (8 steps) on 16 vCPUs (AMD EPYC), summing to 10 min.", "r²SCAN single point with band energies, 3 runs (45 atoms, 24 k-points): from 40 s (bands at 50 k-points) to 40 s (bands at 49 k-points) on 16 vCPUs (AMD EPYC), summing to 2.0 min.", "Together these used 3.2 vCPU-hours."]}}